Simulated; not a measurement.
{"formula": "LaCu5", "space_group": "P6/mmm", "property": "phonon spectrum", "method": {"name": "harmonic phonons by finite displacements in r²SCAN", "program": "The DFT code for the forces and phonopy 4.13 for the interpolation, with our own scripts for the force constants and sums", "known_error": "In our tests on crystals that r²SCAN makes metals without moments, the entropy at 298 K was typically 2% from the measured one and at worst 13% too low (13 crystals), the highest optical frequency at Γ, without any longitudinal shift, typically 4% and at worst 14% (14), and the zone's boundary wasn't tested."}, "notes": ["The force constants are from frozen waves at 12 distinct wavevectors, on a superlattice that is at least 16 Å across.", "The electrons are smeared by 0.15 eV, which weakens any anomaly that comes from the Fermi surface.", "The sums over the modes are given whether or not the crystal survives to each temperature, and leave out anharmonicity, thermal expansion and the electrons' part.", "The k-points can move a metal's low modes far: in our tests a denser mesh raised one by half in one metal, and made a large imaginary one real in another.", "An instability that the Fermi surface causes between the calculated wavevectors could be missed, as could a weak one to a uniform strain.", "The Debye temperature is that of a Debye spectrum with the same mean frequency, and can lie far from the usual one, which rests on the sound waves.", "The dispersion's lines are in the reciprocal axes of the conventional cell, and run from Γ up to the wave that doubles the primitive cell. A point with * is interpolated, which is least sure for the lowest branches, and can make a real mode imaginary."], "caution": "The crystal's structure or ground state is in some doubt; see the notes after the results.", "values": {"has_imaginary_modes": false, "highest_frequency_cm-1": 250, "optical_frequencies_at_gamma_cm-1": [36, 108, 108, 124, 132, 132, 134, 134, 161, 161, 180, 187, 187, 222, 241], "frequencies_at_zone_boundary_cm-1": {"M": [44, 64, 79, 86, 109, 114, 122, 123, 128, 133, 141, 161, 161, 174, 182, 203, 212, 228], "L": [52, 84, 103, 105, 108, 114, 123, 124, 131, 138, 140, 142, 145, 187, 188, 193, 212, 234], "A": [69, 69, 95, 95, 98, 98, 107, 119, 121, 148, 148, 167, 167, 173, 189, 189, 189, 250]}, "dispersion_cm-1": {"(ζ, 0, 0)": {"ζ = 0": [0, 0, 0, 36, 108, 108, 124, 132, 132, 134, 134, 161, 161, 180, 187, 187, 222, 241], "ζ = 1/8*": [17, 20, 41, 45, 103, 107, 121, 132, 134, 138, 139, 154, 161, 186, 186, 186, 220, 240], "ζ = 1/4": [31, 38, 62, 79, 95, 107, 115, 128, 134, 143, 147, 148, 161, 182, 183, 197, 214, 236], "ζ = 3/8*": [40, 54, 78, 86, 108, 110, 115, 124, 130, 132, 148, 156, 161, 177, 182, 207, 207, 231], "ζ = 1/2": [44, 64, 79, 86, 109, 114, 122, 123, 128, 133, 141, 161, 161, 174, 182, 203, 212, 228]}, "(ζ, ζ, 0)": {"ζ = 0": [0, 0, 0, 36, 108, 108, 124, 132, 132, 134, 134, 161, 161, 180, 187, 187, 222, 241], "ζ = 1/6*": [35, 46, 67, 88, 97, 105, 114, 127, 133, 138, 150, 150, 161, 181, 183, 200, 212, 235], "ζ = 1/4": [46, 68, 87, 97, 100, 112, 120, 122, 125, 130, 152, 155, 161, 176, 185, 202, 212, 229], "ζ = 1/3*": [49, 86, 86, 104, 104, 105, 116, 116, 124, 142, 152, 152, 161, 175, 192, 192, 221, 221], "ζ = 1/2": [44, 64, 79, 86, 109, 114, 122, 123, 128, 133, 141, 161, 161, 174, 182, 203, 212, 228]}, "(0, 0, ζ)": {"ζ = 0": [0, 0, 0, 36, 108, 108, 124, 132, 132, 134, 134, 161, 161, 180, 187, 187, 222, 241], "ζ = 1/8*": [22, 22, 43, 62, 109, 109, 123, 124, 124, 135, 135, 168, 168, 175, 185, 185, 228, 237], "ζ = 1/4": [42, 42, 77, 104, 108, 108, 111, 111, 122, 139, 139, 158, 179, 179, 180, 180, 227, 240], "ζ = 3/8*": [59, 59, 99, 101, 101, 101, 101, 120, 134, 144, 144, 145, 172, 172, 186, 186, 209, 248], "ζ = 1/2": [69, 69, 95, 95, 98, 98, 107, 119, 121, 148, 148, 167, 167, 173, 189, 189, 189, 250]}}, "density_of_states": {"bin_width_cm-1": 20, "percent_of_modes": [0, 1, 5, 6, 10, 17, 16, 12, 9, 12, 3, 7, 1]}, "mean_frequency_cm-1": 138, "mean_frequency_by_element_cm-1": {"La": 97, "Cu": 146}, "debye_temperature_of_the_mean_frequency_K": 264, "widest_gap_cm-1": 0, "zero_point_energy_meV_per_atom": 25.6, "vibrational_free_energy_meV_per_atom": {"50 K": 25, "100 K": 20, "200 K": -2, "298 K": -36, "600 K": -183, "1000 K": -437}, "vibrational_entropy_J_per_K_mol_atoms": {"50 K": 4.3, "100 K": 13.8, "200 K": 28.2, "298 K": 37.5, "600 K": 54.6, "1000 K": 67.2}, "isochoric_heat_capacity_J_per_K_mol_atoms": {"50 K": 9.0, "100 K": 18.0, "200 K": 22.8, "298 K": 23.9, "600 K": 24.7, "1000 K": 24.9}, "isochoric_specific_heat_at_298_K_J_per_g_K": 0.315, "mean_on_site_force_constant_N_per_m": {"La": 90, "Cu": 88}, "rms_displacement_along_one_axis_at_298_K_Å": {"La": 0.101, "Cu": 0.095}, "rms_displacement_along_one_axis_at_0_K_Å": {"La": 0.039, "Cu": 0.046}, "rms_displacement_by_axis_at_298_K_Å": {"La": {"c": 0.121, "perpendicular to c": 0.089}, "Cu": {"c": 0.086, "perpendicular to c": 0.099}}}, "measured": ["Measured: Debye temperature 258.9 K (Haucke compound, polycrystal, calorimetric, low-temperature calorimetry)."], "structure": {"cell": {"a": 5.156, "c": 4.052}, "sites": [["La", "1a", 0, 0, 0], ["Cu", "2c", "1/3", "2/3", 0], ["Cu", "3g", 0.5, 0, 0.5]], "relaxed_in": "r²SCAN", "starting_structure": "a calculated one from the Materials Project"}, "ground_state": {"method": "r²SCAN", "program": "dft", "energy_above_hull_meV_per_atom": 0, "magnetic_order": "none"}, "notes_on_the_results": {"notes": ["The zone's boundary is listed only where a wave doubles the cell. The softest mode there has 96% of its kinetic energy on La, and moves the atoms mostly along c. La moves furthest.", "The spectrum has no gap wider than 6 cm⁻¹.", "The remaining notes are on the crystal's structure and ground state.", "Learned potentials relaxed some other structures of this formula and put them higher, and DFT didn't calculate them, so one may still be lower."]}, "run_times": {"this_property": ["r²SCAN single point (6 atoms, 12×12×12 k-mesh): 18 s on 4 vCPUs (AMD EPYC).", "r²SCAN single point, 43 runs: from 32 s (6 atoms, 12×12×12 k-mesh) to 4.7 min (24 atoms, 432 k-points) on 16 vCPUs, summing to 1.7 h.", "phonopy, phonon spectrum and thermal properties from given force constants (6 atoms): 1 s on 4 vCPUs (AMD EPYC).", "phonopy, phonon density of states from given force constants (6 atoms): 1 s on 4 vCPUs (AMD EPYC).", "phonopy, phonon dispersion from given force constants (6 atoms): 2 s on 4 vCPUs (AMD EPYC).", "Together these used 28 vCPU-hours."]}}